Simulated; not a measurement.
{"formula": "C15H15NO4", "space_group": "P-1", "property": "band gap", "method": {"name": "HSE06, without phonons or spin–orbit coupling, but for the values that name the coupling", "program": "dft", "known_error": ""}, "notes": ["Coordinates of k are in the reciprocal axes of the conventional cell."], "structure": {"cell": {"a": 4.265, "b": 11.771, "c": 12.747, "alpha": 84.47, "beta": 82.96, "gamma": 86.13}, "sites": [["C", "2i", -0.0297, 0.2753, 0.3645], ["C", "2i", 0.0326, 0.8904, 0.7318], ["C", "2i", 0.009, 0.0602, 0.824], ["C", "2i", 0.1218, 0.7745, 0.7188], ["C", "2i", 0.1118, 0.9475, 0.8174], ["C", "2i", 0.1707, 0.8807, 0.251], ["C", "2i", 0.1525, 0.0508, 0.3448], ["C", "2i", 0.1638, 0.6141, 0.0543], ["C", "2i", 0.1507, 0.2097, 0.4359], ["C", "2i", 0.1916, 0.4225, 0.7909], ["C", "2i", 0.2538, 0.9343, 0.3342], ["C", "2i", 0.3065, 0.8864, 0.8972], ["C", "2i", 0.3379, 0.3747, 0.6923], ["C", "2i", 0.3508, 0.7101, -0.0013], ["C", "2i", 0.4487, 0.5689, 0.3742], ["H", "2i", 0.0946, 0.6355, 0.6249], ["H", "2i", -0.0093, 0.5919, 0.0047], ["H", "2i", 0.0676, 0.1054, 0.8888], ["H", "2i", 0.2486, 0.7922, 0.2437], ["H", "2i", 0.2582, 0.7244, 0.7748], ["H", "2i", 0.225, 0.2475, 0.5026], ["H", "2i", 0.3172, 0.5387, 0.0731], ["H", "2i", 0.2712, 0.2905, 0.6787], ["H", "2i", 0.3629, 0.9456, 0.9528], ["H", "2i", 0.336, 0.6056, 0.4451], ["H", "2i", 0.4885, 0.922, 0.4566], ["H", "2i", 0.381, 0.4856, 0.3579], ["H", "2i", 0.4885, 0.747, 0.0533], ["H", "2i", 0.5317, 0.8516, 0.8585], ["H", "2i", 0.5201, 0.6761, 0.9354], ["O", "2i", -0.0025, 0.3484, 0.8476], ["O", "2i", 0.1394, 0.7938, 0.9544], ["O", "2i", 0.2392, 0.5149, 0.8192], ["O", "2i", 0.4307, 0.8752, 0.4028], ["N", "2i", 0.2409, 0.1013, 0.4271]], "relaxed_in": "r²SCAN+rVV10", "starting_structure": "a measured one from the Crystallography Open Database"}, "values": {"band_gap_eV": 2.32, "gap_type": "indirect", "valence_top_at": "zone-boundary point k = (0.5, 0, 0)", "conduction_bottom_at": "Γ", "least_direct_gap_eV": 2.96, "least_direct_gap_at": "zone-boundary point k = (0.5, 0, 0)", "band_gap_with_spin_orbit_eV": 2.32}, "ground_state": {"method": "r²SCAN+rVV10", "program": "dft", "energy_above_hull_meV_per_atom": 225, "band_gap_eV": 1.55, "magnetic_order": "none"}, "notes_on_the_results": {"notes": ["Spin–orbit coupling doesn't change the gap in r²SCAN on this structure, and so is taken not to change HSE06's.", "The remaining notes are on the crystal's structure and ground state.", "Its volume ends 9% smaller than in the measured structure from which it began. The calculation leaves out thermal and zero-point expansion."]}, "run_times": {"this_property": ["HSE06 single point with band energies (70 atoms, 20 k-points, bands at 5 k-points): 62 s on 32 vCPUs (Intel Xeon).", "r²SCAN single point, 2 runs (70 atoms): 5 s (16 k-points) and 29 s (72 k-points) on 16 vCPUs.", "r²SCAN single point with band energies, 2 runs (70 atoms, 16 k-points): 15 s (bands at 29 k-points) and 37 s (bands at 75 k-points) on 16 vCPUs (Intel Xeon).", "r²SCAN+SOC single point with band energies (70 atoms, 16 k-points, with a search for the band edges over many further k-points): 34 s on 16 vCPUs (Intel Xeon).", "Together these used 65 vCPU-minutes.", "Of these, the runs added for a study of the band edges with spin–orbit coupling (methods run: r²SCAN, r²SCAN+SOC) used 32 vCPU-minutes.", "A calculation may also rest on runs that weren't added for it."]}}